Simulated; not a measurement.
{"formula": "SrB2O4", "space_group": "Cc", "property": "Bader charges", "method": {"name": "r²SCAN, with Bader's analysis of the density", "program": "our DFT code", "known_error": "In our tests on over 100 crystals, our DFT code's and VASP's mean charges of an element differed by 0.01 e in the median, and by about 0.3 e at most, in perchlorates, where our DFT code's match a calculation with all the electrons."}, "notes": ["A Bader charge is not an oxidation state: in a salt it's usually smaller, and in an alloy it also counts how the atoms share the space.", "Our own script averages the atoms' charges, and gives any maximum of the density on a bond between two like atoms of a non-metal or metalloid to those atoms.", "The remaining notes are on the crystal's structure and ground state.", "The gap in r²SCAN is typically 20 to 30% too narrow, by our tests."], "structure": {"cell": {"a": 5.372, "b": 12.472, "c": 4.822, "beta": 106.81}, "sites": [["Sr", "4a", 0, 0.1521, 0], ["B", "4a", 0.0806, 0.4811, 0.9068], ["B", "4a", 0.3151, 0.1308, 0.6001], ["O", "4a", 0.1295, 0.2056, 0.5457], ["O", "4a", 0.2357, 0.4894, 0.7045], ["O", "4a", 0.3497, 0.0553, 0.8164], ["O", "4a", 0.4764, 0.1278, 0.4192]], "relaxed_in": "r²SCAN", "starting_structure": "a calculated one from the Open Quantum Materials Database"}, "values": {"mean_charges_e": {"Sr": 1.68, "B": 2.41, "O": -1.63}, "mean_basin_volumes_Å3": {"Sr": 17.2, "B": 1.4, "O": 14.4}}, "ground_state": {"method": "r²SCAN", "program": "our DFT code", "energy_above_hull_meV_per_atom": 49, "magnetic_order": "none"}, "notes_on_the_results": {"notes": ["The remaining notes are on the crystal's structure and ground state.", "The crystal lies 49 meV per atom above another structure of this formula, one built by analogy with a form of SrB₂S₄, in space group P2_1/c.", "Another structure of this formula, a measured one (COD 2004652) in space group Pbcn, lies 41 meV per atom below the crystal."]}, "run_times": {"this_property": ["Our DFT code, r²SCAN single point with Bader charges (14 atoms, 240 k-points): 45 s on 4 vCPUs (Intel Xeon)."]}}